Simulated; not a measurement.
{"formula": "SrVO2(SeO3)F", "space_group": "Pbca", "property": "point defect", "of": {"defect": "Mo on V's site"}, "method": {"name": "HSE06 supercell at one k-point, with the atoms held where r²SCAN left them after a search in PBEsol, and corrected for its size", "program": "VASP 6.6.1, with our DFT code for the band gap and the permittivities, and pydefect 0.10.1 for the correction"}, "notes": ["Charges from +1 to −1 were calculated, in a supercell of 144 atoms whose images lie 12.7 Å apart. There, at one mean-value k-point, away from Γ, VASP relaxed ten defect structures with PBEsol, and then, with r²SCAN, the best at each charge that the defect held. A relaxation stops, often at its first step in the second functional, once it is predicted to gain under 4 meV more in the first or 8 meV in the second, and that gain is counted. One that runs out of steps may have up to 50 meV left. The size correction (after Kumagai and Oba) uses a static permittivity of 7.0 to 12.9 by axis.", "The remaining notes are on the crystal's structure and ground state.", "In our tests on thirteen oxides of pentavalent V, the gap in r²SCAN was from 13% narrower than the measured one to 30% wider, and more often wider."], "caution": "Some of these results are doubtful; see the notes after them.", "structure": {"cell": {"a": 8.033, "b": 12.888, "c": 9.806}, "sites": [["Sr", "8c", 0.136, 0.1792, 0.2341], ["V", "8c", 0.0862, 0.5962, 0.9511], ["Se", "8c", 0.1707, 0.5915, 0.5542], ["O", "8c", 0.0484, 0.0158, 0.373], ["O", "8c", 0.1284, 0.6122, 0.391], ["O", "8c", 0.1363, 0.1545, 0.5692], ["O", "8c", 0.1859, 0.6684, 0.8428], ["O", "8c", 0.2288, 0.0387, 0.0575], ["F", "8c", 0.0982, 0.7011, 0.1061]], "relaxed_in": "r²SCAN", "starting_structure": "a measured one from the Crystallography Open Database"}, "values": {"stable_charges": null, "transition_levels": null}, "ground_state": {"method": "r²SCAN", "program": "our DFT code", "energy_above_hull_meV_per_atom": 0, "magnetic_order": "none"}, "notes_on_the_results": {"notes": ["VASP then ran HSE06 on three of the defect's structures and on the perfect cell, with the atoms held. Those are the states that were stable in r²SCAN or might become so, with any other spin that lay lowest in PBEsol but that neither of the two could hold, and the hybrid hasn't tested any other charge. The valence-band top is the perfect cell's highest level, moved by r²SCAN's step from its k-point to the true top, and the gap of 4.5 eV is HSE06's by our DFT code.", "Its levels in HSE06 aren't settled, since not every run finished soundly.", "Counting from the valence-band top, the study from r²SCAN's energies, in the same gap, has (+1/0) at 2.89 eV; (0/−1) at 4.44 eV.", "These further numbers aren't settled. By HSE06's own states, at +1 and 0, (+1/0) lies 1.99 eV below the conduction-band bottom."], "on_the_method": {"known_error": "Twenty donors' levels were 0.13 eV from measured ones on average, but the eight deeper than 0.1 eV were 0.3 off and the worst 1.2."}}, "run_times": {"this_property": ["Our DFT code, r²SCAN single point (72 atoms, 12 k-points): 19 s on 16 vCPUs (AMD EPYC).", "Our DFT code, HSE06 single point with band energies (72 atoms, 4 k-points, bands at 1 k-point): 4.0 min on 32 vCPUs (AMD EPYC).", "Our DFT code, r²SCAN single point with band energies (72 atoms, 24 k-points, bands at 4 k-points): 27 s on 16 vCPUs (AMD EPYC).", "Our DFT code, r²SCAN DFPT Γ-point phonons, permittivity and Born charges with their ground state (72 atoms, 12 k-points, further k-points of its own for the field's response): 7.2 min on 16 vCPUs (AMD EPYC).", "pydefect, finite-size charge corrections, 11 runs: 2 to 5 s each on 4 vCPUs (AMD EPYC), summing to 41 s.", "Its runs, timed or not, include those on the perfect crystal, and the semilocal search for the defect's structures."]}}